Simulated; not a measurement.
{"defect": "a dangling bond on As, backed by one As, one Ga and one In", "passivant": "H", "place": "1.3 Å into the In₀.₅Ga₀.₅As from interface 2, the lower As-terminated (001) face of In₀.₅Ga₀.₅As under Al₂O₃", "stack": "Al₂O₃ on As-terminated In₀.₅Ga₀.₅As(001)", "series": ["one dangling bond's passivants (at H108, a dangling bond on As, backed by one As, one Ga and one In) in a stack of Al₂O₃ on As-terminated In₀.₅Ga₀.₅As(001), by the passivant", "H on the dangling bonds in a stack of Al₂O₃ on As-terminated In₀.₅Ga₀.₅As(001)"], "model": "The clean cell has 247 atoms and is 11.8 × 11.7 Å in the plane. It repeats 20 Å of In₀.₅Ga₀.₅As and 12 Å of amorphous Al₂O₃, with no vacuum. The cell is a periodic stack of 20 Å of In₀.₅Ga₀.₅As(001), at its own r²SCAN lattice in the plane, and 12 Å of amorphous Al₂O₃, of about 3.2 g/cm³. The alloy is ordered, with In and Ga in alternate planes that are normal to the interface. The channel's two faces have 13 As–Al and 4 As–H bonds, and 4 As–As between their own atoms. The film has just enough oxygen to close every shell. The learned potentials NEP89 and PET-MAD melted the film and cooled it over about 110 ps, with restraints that kept the faces' chosen bonds, the layers and a small dipole, and kept it from crystallising. It was chosen from several such quenches for a clean gap and a weak field in the channel, in r²SCAN. r²SCAN made and undid 12 defects in it, to let it settle, and relaxed its atoms and its period. A real interface has many local structures, and this is only one model. Its faces' As was allowed to bond to the film's metal but not to O, which sets a large dipole. Seven As atoms there are threefold. In HSE06 the film's bands, and probably its defects' levels with them, lie 1.7 eV lower against the channel than on a cation-terminated (001) face, and the barrier for electrons is 1.1 eV in place of 2.8. Measured barriers are nearer the latter.", "method": "Plane-wave PAW DFT in our DFT code, with waves that fade out about a cutoff of 510 eV and end at 561, the one k-point (¼, ¼, ¼) and 0.01 eV of Gaussian smearing. The meta-GGA r²SCAN and the screened hybrid HSE06 each relaxed all the atoms, at a fixed lattice. The learned potential PET-MAD, which knows no charge, relaxed 11 starts of the bare defect and 12 with the passivant, and proposed their forms. Rough neutral single points, and then the relaxed states' orbitals, suggested which charges could be stable with the Fermi level between about -1.6 and 1.9 eV on HSE06's scale below. No charge past ±4 was tried, nor past ±2 in a cell that differs from the clean one only by an O atom or an added H. r²SCAN relaxed the likeliest forms, and any that were built by rule, with the charge +1, 0 or −1 when bare and 0 with the passivant. In each charge that the passivated one held, it also relaxed any new form among the lowest two that another learned potential found from those forms and 32 or more distortions. HSE06 relaxed the lowest of them, and further starts. Each charge's lowest state was then solved again with a free spin and a search for lower electronic states. A charge counts only if it stays at the defect, and its periodic images are removed by this study's own solution of Komsa and Pasquarello's model for layered dielectrics. The single points are only of the charges that HSE06 holds. So small a cell can't show a shallow level. A layer's band edges are calculated apart, in the same functional on a k-mesh, and lined up by the potential at its inner atoms. They are the bulk material's, and lack a thin layer's confinement, though a monolayer's are those of the lone sheet. A crystal's have r²SCAN's shift from spin–orbit coupling, which nothing else has, and a glass's lie in the tails of its bands. No energy has vibrations or temperature.", "known_errors": "Against 10 measured activation energies of H₂'s reaction with dangling bonds and of the H's loss, with zero-point terms, HSE06 was 0.35 eV off on average (16% of their size). That missed our marks, but beat predicting no change between like cases. The others' mean misses were: HISS 0.36 eV (17%), r²SCAN 0.39 eV (18%). At the Si and Ge of a channel, its barriers counted from H₂ in the gas were on average 0.33 eV too low (21%), and its energies to free an H atom 0.48 eV too high (18%). Some of the measured barriers count from H₂ dissolved in the oxide, which could move that first error by 0.1 eV (6%) either way. Those are all in Si, SiGe, SiC or SiO₂, and no other material's, passivant's or step's energy was checked. r²SCAN's anharmonic X–H stretches were on average 2.6% from 12 measured ones, some of them on free surfaces. That failed our check, as it did no better between like cases than predicting no change. Against 10 measured levels of dangling bonds at Si and SiC under SiO₂, HSE06 was 0.58 eV off on average (28% of the gap). That failed our check, as it did no better between like cases than predicting no change. On Si its +1/0 levels were on average 0.31 eV too low (28%), and its 0/−1 levels 0.13 eV too high (12%). On SiC those of a C adatom over a second-layer C, which may not be the measured centre, were 2.01 eV too high (62%). Against 46 measured levels of main-group defects in bulk crystals, placed in the middle of such stacks' channels, HSE06 gave a value for 43, and was 0.13 eV off on average (7% of the gap). That missed our marks, but beat predicting no change between like cases. Against 24 measured levels of transition metals placed likewise, HSE06 was 0.18 eV off on average (13% of the gap). That passed our check. Against 9 measured levels in insulators, which are less surely assigned, HSE06 gave a value for 7, and was 0.54 eV off on average (8% of the insulator's calculated gap), mostly too low. That missed our marks, but beat predicting no change between like cases. Against 36 measured valence offsets at insulators, HSE06 was 0.73 eV off on average (36% of their size), mostly too low. That missed our marks, but beat predicting no change between like cases. HSE06's isotropic hyperfine couplings were a median of 22% from 9 measured ones. That missed our marks, but beat predicting no change between like cases. This stack's HSE06 barrier for holes from In₀.₅Ga₀.₅As into amorphous Al₂O₃, as a mean over its interfaces, is 1.17 eV (44%) over one laboratory's measurement. This stack's HSE06 barrier for electrons from the valence edge of In₀.₅Ga₀.₅As into amorphous Al₂O₃, as a mean over its interfaces, is 1.76 eV (52%) under the median of 2 laboratories' measurements. A 4×4 k-mesh moved r²SCAN's formation energies of seven defects by up to 0.03 eV (about 1%) in a stack on Si that is 12 Å wide, and a Si vacancy's by 0.18 eV (about 5%) in one of 11 Å. The search for forms had one round unless the method says two, and it can miss a lower one, above all in a glass. After one round, a harder search put some charge over 0.1 eV lower in r²SCAN in 18 of 70 random defects, by 0.55 eV on average (19% of those formation energies) and up to 1.3. After two, a third round did so in 8 of 50 others, by 0.47 eV on average (23% of those formation energies) and up to 1.0. A state with fewer than two unpaired electrons had our DFT code's light search for lower electronic states, and its standard one lowered none of 180 such states. In 139 defects, VASP's r²SCAN levels on the same structures differed by 0.02 eV on average (0.8% of the first layer's HSE06 gap). In 73 cases drawn at random, a wider search from another seed found a passivated form over 0.1 eV lower in r²SCAN for 21, by up to 3.44 eV (74% of its binding energy). In 69 cases, VASP's r²SCAN binding energy on the same structures differed by 0.03 eV on average (0.5%).", "notes": ["The passivated site is the clean stack's own, which was built round this H.", "In each charge the search preferred forms in which the passivant stays as a cap on that atom. One with other bonds can be lower.", "The lone interstitial: In HSE06's charge +1 it brings the new bond As51–H248.", "Where a charge has rebonded, that goes into its binding and reaction energies too.", "Bare: In HSE06's charge +1 every held start rebonded, so that the defect left the site at which it was made, or spread into the glass. A level to a charge that stayed includes that rearrangement, which needn't be undone when the carrier returns.", "Bare: At a level outside the gap of In₀.₅Ga₀.₅As, one of the two charges would in time give its carrier to those bands. It stays at the defect here, since this thin cell's gap is wider or its own atoms hold it.", "With the passivant: No other charge was run, as no form had an orbital at the defect that could take one in that range. This cell can't show a shallow level."], "conventions": "Edges, levels and orbitals count from each functional's own valence edge of In₀.₅Ga₀.₅As, where that layer comes nearest to the bare defect, though a lone interstitial inside that layer counts from the edge at its own place. A built-in field makes that edge vary with depth, which moves any energy that changes the charge. A binding energy is what it takes to remove the passivant, and a reaction energy is negative where passivation gives energy off. An energy at an edge or at mid-gap has the Fermi level there in In₀.₅Ga₀.₅As, and each defect in its lowest held charge. Atoms keep their numbers in the clean stack, added ones follow those, and z runs across the layers. Each near atom is at its periodic image nearest the defect, so a bond may cross the cell's edge. An IAO charge is an atom's charge in our DFT code's intrinsic atomic orbitals.", "band_edges_eV": {"HSE06": {"In₀.₅Ga₀.₅As": {"valence": 0.0, "conduction": 0.52}, "amorphous Al₂O₃": {"valence": -3.58, "conduction": 1.86}}, "HISS": {"In₀.₅Ga₀.₅As": {"valence": 0.0, "conduction": 0.84}, "amorphous Al₂O₃": {"valence": -4.18, "conduction": 2.33}}, "TASK": {"In₀.₅Ga₀.₅As": {"valence": 0.0, "conduction": 0.83}, "amorphous Al₂O₃": {"valence": -3.32, "conduction": 2.8}}, "r²SCAN": {"In₀.₅Ga₀.₅As": {"valence": 0.0, "conduction": 0.19}, "amorphous Al₂O₃": {"valence": -2.95, "conduction": 1.43}}, "G₀W₀ from HSE06, in the bulk crystal, on HSE06's scale, with no like correction to the defect's levels": {"known_error": "G₀W₀'s edges aren't shown to be better than the hybrids'. It has no vertex terms or vibrations, its gap of Si is 1.41 eV, or 26% over the 1.12 measured at room temperature, and a start from r²SCAN made seven crystals' gaps 6 to 15% narrower.", "In₀.₅Ga₀.₅As": {"valence": -0.53, "conduction": 0.14}}}, "binding_energy_eV": {"against a free H atom": {"with both in charge 0": {"HSE06": 2.97, "HISS": 3.05}, "at the valence edge": {"HSE06": 2.8, "HISS": 2.99, "r²SCAN": 2.62}, "at mid-gap": {"HSE06": 2.54, "HISS": 2.59, "r²SCAN": 2.52}, "at the conduction edge": {"HSE06": 2.28, "HISS": 2.17, "r²SCAN": 2.43}}, "against interstitial H, as found at one place 9.1 Å into the In₀.₅Ga₀.₅As": {"at the valence edge, where HSE06 gives that the charge +1": {"HSE06": 1.15, "r²SCAN": 1.08}, "at mid-gap, where HSE06 gives that the charge +1": {"HSE06": 1.15, "r²SCAN": 1.08}, "at the conduction edge, where HSE06 gives that the charge +1": {"HSE06": 1.15, "r²SCAN": 1.08}}}, "reaction_energy_at_mid-gap_eV": {"exchanging atoms with H₂ molecules": {"HSE06": -0.28, "HISS": -0.32, "r²SCAN": -0.19}}, "effect on the gap of In₀.₅Ga₀.₅As": {"bare, it has the charge −1 across the gap, as a fixed charge or an ionised acceptor; with the passivant, it is neutral across the gap": ["HSE06", "r²SCAN"], "bare, it has a deep level in the gap, with a charge that has rebonded; with the passivant, it is neutral across the gap": ["HISS"]}, "lowest_held_charges_as_the_Fermi_level_rises_through_that_gap": {"bare": {"HSE06": ["−1"], "HISS": ["+1", "−1"], "TASK": ["−1"], "r²SCAN": ["−1"]}, "passivated": {"HSE06": ["0"], "HISS": ["0"], "r²SCAN": ["0"]}}, "charge_transition_levels_eV": {"bare": {"+1/0, which are never the lowest together in HSE06": {"HSE06": 0.0, "HISS": 0.05, "TASK": -0.36}, "+1/−1": {"HSE06": -0.08, "HISS": 0.01, "TASK": -0.38}, "0/−1, which are never the lowest together in HSE06": {"HSE06": -0.17, "HISS": -0.04, "TASK": -0.4}}, "passivated": "No deep level was found."}, "agreement_of_the_functionals": {"spread_of_the_binding_energy_at_mid-gap": "0.07 eV, or 3% of HSE06's binding energy", "all_give_the_reaction_with_the_elements_one_sign": true, "all_give_one_effect_on_the_gap": false}, "bare_at_mid-gap_in_HSE06": [{"charge": "−1", "net_spin_moment_mu_B": 0, "atoms": [{"atom": "As8", "bonds_angstrom": {"Ga14": 2.493, "As7": 2.5, "In11": 2.626}, "bond_angles_degrees": [95.3, 101.2, 108.5], "iao_charge": -0.14, "iao_charge_in_the_clean_stack": 0.1}], "largest_move_of_a_host_atom_angstrom": {"within 5 Å": 0.44, "beyond": 0.08}, "included_correction_for_periodic_images_eV": 0.05}], "passivated_in_HSE06": [{"charge": "0", "net_spin_moment_mu_B": 0, "atoms": [{"atom": "As8", "bonds_angstrom": {"H108": 1.503, "As7": 2.475, "Ga14": 2.568, "In11": 2.662}, "bond_angles_degrees": [97.4, 102.7, 106.3, 114.1, 116.6, 117.3], "iao_charge": 0.1, "iao_charge_in_the_clean_stack": 0.1}, {"atom": "H108", "bonds_angstrom": {"As8": 1.503}, "iao_charge": 0.01, "iao_charge_in_the_clean_stack": 0.01}], "distances_across_the_defect_angstrom": {"As8–H108": 1.5}, "largest_move_of_a_host_atom_angstrom": {"within 5 Å": 0.01, "beyond": 0.0}, "included_correction_for_periodic_images_eV": 0.0, "near_atoms_angstrom": {"H108": [0.21, 0.11, -0.71], "As8": [-0.21, -0.11, 0.71], "As7": [-1.69, -2.06, 0.33], "Ga14": [-1.28, 1.95, 1.81], "In11": [1.89, -1.19, 1.94], "O167": [-0.88, -0.86, -2.81], "O241": [-0.23, 1.79, -2.48], "Al111": [-0.84, -2.47, -2.09], "Al233": [-1.59, 0.69, -2.94], "O156": [1.06, -2.58, -2.36], "Al182": [1.35, 1.5, -3.2], "O205": [-2.73, 1.84, -2.19], "Al147": [-1.29, 3.22, -1.99], "As1": [2.98, 2.69, 0.29], "As23": [-2.55, 0.38, 3.27], "O136": [1.87, -0.08, -3.93], "As24": [0.34, -2.52, 3.57], "O159": [3.04, 1.79, -2.82], "Al173": [1.31, -1.78, -3.95]}}], "hydrogen's_vibrations_in_r²SCAN": {"charge": "0", "stretches_with_only_that_bond's_atoms_moving_per_cm": [{"bond": "As8–H108", "length_angstrom": 1.505, "with_H": {"harmonic": 2233, "anharmonic_fundamental": 2161}, "with_D": {"harmonic": 1590, "anharmonic_fundamental": 1553}}], "harmonic_modes_of_its_H_with_all_other_atoms_held_per_cm": [515, 616, 2220], "their_zero_point_energy_eV": {"H": 0.208, "D": 0.147}}, "higher_forms_with_the_passivant": {"charge 0": {"r²SCAN": [{"eV_higher": 0.53, "net_spin_moment_mu_B": 0}]}}, "run_times": ["r²SCAN relaxation in our DFT code, 31 runs (246 to 248 atoms): 81 to 708 s each on 16 vCPUs (AMD EPYC, Intel Xeon).", "search of the defect's forms with the learned potential PET-MAD, 4 runs (246 to 248 atoms): 114 to 536 s each on 16 vCPUs (AMD EPYC, Intel Xeon).", "r²SCAN single point with a search for lower states in our DFT code, 6 runs (246 to 248 atoms): 107 to 153 s each on 32 vCPUs (AMD EPYC).", "r²SCAN rough single points on the proposed forms in our DFT code, 10 runs (246 to 248 atoms): 63 to 316 s each on 16 vCPUs (AMD EPYC).", "HSE06 relaxation in our DFT code, 5 runs (247 to 248 atoms): 231 to 503 s each on 32 vCPUs (AMD EPYC).", "HSE06 single point with a search for lower states in our DFT code, 7 runs (246 to 248 atoms): 51 to 55 s each on one H200.", "HSE06 relaxation in our DFT code, 3 runs (246 to 247 atoms): 22 to 32 s each on one H200.", "HSE06 relaxation in our DFT code (246 atoms): 41 s on one H100.", "HSE06 single point with a search for lower states in our DFT code (246 atoms): 59 s on one H100.", "HISS single point with a search for lower states in our DFT code, 4 runs (246 to 247 atoms): 68 to 86 s each on one H200.", "TASK single point with a search for lower states in our DFT code, 4 runs (246 to 247 atoms): 102 to 262 s each on 32 vCPUs (AMD EPYC).", "relaxations with a learned potential, and not DFT, 7 runs (247 to 248 atoms): 6 to 10 s each on one shared H100.", "HISS single point with a search for lower states in our DFT code (247 atoms): 75 s on one H100.", "r²SCAN displacements of hydrogen in our DFT code (247 atoms): 473 s on 16 vCPUs (AMD EPYC)."]}